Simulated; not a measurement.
{"film": "amorphous In–Ga–Zn oxide (In:Ga:Zn = 1:4:1)", "atoms_in_a_cell": {"In": 12, "Ga": 48, "Zn": 12, "O": 102}, "method": "Plane-wave PAW calculations in our DFT code, on periodic amorphous cells of about 72 metal atoms, which a learned potential quenched and r²SCAN relaxed. The other methods are single points there, and the nuclei are at rest. DD-PBE0 has 1/ε∞ of exact exchange, and HISS is a double range-separated hybrid. DD-RSH-CAM has Thomas and Fermi's range here, counting the d shells, which isn't fitted to ε(q) as the published method's is. In the gaps that share is 0.294 and that range 1.29 Å⁻¹, while for ε∞ DD-PBE0's share is 1.11 over r²SCAN's ε∞ of the cell. The structures are from the one k-point (¼, ¼, ¼), and the levels and masses from a 2×2×2 mesh that includes Γ. Permittivities are by perturbation theory, with the field on a shifted 2×2×2 mesh. The middle of the smooth cutoff is at 540 eV, or 510 in the hybrids and 570 in TASK, and the ageing's trials were at 330.", "film's_making": "The film is modelled by 8 cubic, periodic and stoichiometric cells of 174 atoms, with no surface and no hydrogen of their own. A learned potential cooled each from a melt, at 10 K/ps from 1,900 to 700 K, at no pressure. r²SCAN relaxed the cells to zero pressure, though a cube keeps a shear stress of about 1 GPa, and aged them: it put a vacancy (neutral, and +2) or a proton at each O, or a hydride beside each metal atom, relaxed, undid that and relaxed again, and kept any form that was over 0.04 eV lower with no O–O or metal–metal bond. A wider search can still find lower ones. A sputtered or ALD film isn't made so, and its structure may differ.", "definitions": "The gap is from the highest filled level to the lowest empty one. The former is a localised tail state, so it isn't a Tauc gap. An edge's zero is the electrostatic potential within 0.5 Å of the O nuclei, less the free atom's, as a mean. It depends on the PAW datasets, so only changes between films in one method mean anything. Those aren't band offsets, since the zero moves with O's neighbours, as a core level does. The mass is the mean of three at the conduction band's minimum, with no carriers. The ions' part is harmonic and at fixed strain, and one soft mode can raise it greatly, so a film's is its cells' median. A metal atom is bonded to each O within 2.65 Å for In, 2.4 for Ga and 2.5 for Zn. The number of atoms that a state is spread over is the inverse of the sum of their shares' squares. Bragg strength is the mean of the three largest |⟨exp(ik·r)⟩|², and crystal-like atoms are counted by Steinhardt's q₆, each for the more ordered of the cations and the anions. A cell that passed 0.35 or 25% was dropped.", "known_errors": "In one cell of InGaZnO₄, Γ alone gave gaps within 0.05 eV (1.1%) of this mesh's in r²SCAN, TASK, HSE06, PBE0, DD-RSH-CAM and G₀W₀, and finer meshes raised r²SCAN's ε∞ by 0.4%. G₀W₀'s gap there, at Γ, was 21% wider from HSE06 than from r²SCAN. Before any ageing, eight cells of InGaZnO₄ that were three times as large had mean gaps at Γ 11 ± 4% narrower in r²SCAN and 7 ± 2% in HSE06 than eight of this size (with standard errors). So the gap isn't converged in size, probably since a larger cell holds a deeper tail state. In r²SCAN those cells were 1.3 ± 0.8% denser, and their mean bonds 0.1 to 0.2% longer. For ten cells drawn at random across the films, r²SCAN in VASP (at 600 eV, with its own PAW datasets) gave gaps at Γ 1.2 to 2.7% narrower than our DFT code's, and pressures of 0.8 to 1.1 GPa, which our DFT code's stiffnesses turn into 0.8 to 1.2% more volume. With harder datasets, at 750 eV and Γ alone, one of them had −0.6 GPa.", "lab_check": "Against measured films, r²SCAN's densities of InGaZnO₄, In₂O₃ and Ga₂O₃ were 2.3% off and the peaks of six bond lengths 0.9% (root mean squares), within our bars of 5 and 2%. Ten measured gaps, of eight compositions from In:Ga:Zn 1:0:1 to Ga₂O₃, were compared with the nearest of ours. On average HSE06's were 21% too narrow, which misses our bar of 15%, r²SCAN's 56%, TASK's 25% and those of G₀W₀ on r²SCAN 6%, while HISS's were 8% too wide, DD-PBE0's 9% and DD-RSH-CAM's 34%. A measured gap is an extrapolated onset, which leaves out the tail states that set these. HSE06's changes with composition were off by 18% of the measured changes (0.14 eV), within our bar of 50%. With no bar set, for InGaZnO₄ and Ga₂O₃ the root of DD-PBE0's ε∞ was 3 to 5% under the refractive index at 620 to 980 nm, and that ε∞ with the ions' part was 1 and 10% over the static permittivity. The masses and edges weren't checked.", "network_in_r²SCAN": {"percent_of_atoms_by_their_number_of_bonds": {"In": {"4": 5, "5": 49, "6": 45, "7": 1}, "Ga": {"4": 62, "5": 33, "6": 5}, "Zn": {"3": 1, "4": 67, "5": 32}, "O": {"2": 1, "3": 76, "4": 24, "5": 0}}, "bonds'_quartiles_Å": {"In–O": [2.098, 2.144, 2.217], "Ga–O": [1.842, 1.873, 1.93], "Zn–O": [1.945, 1.99, 2.069]}, "percent_of_linked_polyhedra_that_share": {"a corner": 85, "an edge": 15, "a face": 0}, "radius_of_a_cell's_widest_void_to_the_nuclei_Å": 2.5, "Bragg_strength": 0.16, "percent_of_crystal-like_atoms": 1, "mean_Bader_charges_e": {"In": 1.97, "Ga": 1.96, "Zn": 1.33, "O": -1.31}}, "edge_states_in_HSE06": {"highest_filled": {"atoms_that_it_is_spread_over": 10, "percent_on": {"In": 1, "Ga": 3, "Zn": 10, "O": 86}}, "lowest_empty": {"atoms_that_it_is_spread_over": 145, "percent_on": {"In": 14, "Ga": 26, "Zn": 7, "O": 52}}}, "warnings_on_these_values": ["permittivities: soft_polar_mode (in 7 of 8 cells)"], "values": {"gap, in eV": {"mean": {"r²SCAN": 1.81, "TASK": 2.87, "HSE06": 2.97, "HISS": 3.92, "DD-PBE0": 4.12, "DD-RSH-CAM": 4.92, "G₀W₀ on r²SCAN": 3.59}, "standard_deviation_over_cells": {"r²SCAN": 0.17, "TASK": 0.2, "HSE06": 0.15, "HISS": 0.16, "DD-PBE0": 0.15, "DD-RSH-CAM": 0.13, "G₀W₀ on r²SCAN": 0.14}}, "valence edge against a reference at the O atoms, in eV": {"mean": {"r²SCAN": -10.14, "TASK": -10.64, "HSE06": -10.98, "HISS": -11.99, "DD-PBE0": -11.71, "DD-RSH-CAM": -12.51}, "standard_deviation_over_cells": {"r²SCAN": 0.18, "TASK": 0.2, "HSE06": 0.16, "HISS": 0.17, "DD-PBE0": 0.16, "DD-RSH-CAM": 0.14}}, "conduction edge against a reference at the O atoms, in eV": {"mean": {"r²SCAN": -8.33, "TASK": -7.76, "HSE06": -8.0, "HISS": -8.07, "DD-PBE0": -7.59, "DD-RSH-CAM": -7.6}, "standard_deviation_over_cells": {"r²SCAN": 0.03, "TASK": 0.04, "HSE06": 0.03, "HISS": 0.03, "DD-PBE0": 0.03, "DD-RSH-CAM": 0.03}}, "electron's effective mass, in m₀": {"mean": {"r²SCAN": 0.265, "TASK": 0.322, "HSE06": 0.285}, "standard_deviation_over_cells": {"r²SCAN": 0.006, "TASK": 0.008, "HSE06": 0.006}}, "optical permittivity ε∞": {"mean": {"r²SCAN": 3.75, "DD-PBE0": 3.4}, "standard_deviation_over_cells": {"r²SCAN": 0.07, "DD-PBE0": 0.07}}, "ions' part of the static permittivity": {"median": {"r²SCAN": 8.5}, "standard_deviation_over_cells": {"r²SCAN": 0.9}}, "density, in g/cm³": {"mean": {"r²SCAN": 5.53}, "standard_deviation_over_cells": {"r²SCAN": 0.11}}, "mean In–O bond, in Å": {"mean": {"r²SCAN": 2.172}, "standard_deviation_over_cells": {"r²SCAN": 0.017}}, "mean Ga–O bond, in Å": {"mean": {"r²SCAN": 1.898}, "standard_deviation_over_cells": {"r²SCAN": 0.01}}, "mean Zn–O bond, in Å": {"mean": {"r²SCAN": 2.022}, "standard_deviation_over_cells": {"r²SCAN": 0.008}}, "mean number of bonds of In": {"mean": {"r²SCAN": 5.42}, "standard_deviation_over_cells": {"r²SCAN": 0.18}}, "mean number of bonds of Ga": {"mean": {"r²SCAN": 4.43}, "standard_deviation_over_cells": {"r²SCAN": 0.08}}, "mean number of bonds of Zn": {"mean": {"r²SCAN": 4.31}, "standard_deviation_over_cells": {"r²SCAN": 0.1}}, "mean number of bonds of O": {"mean": {"r²SCAN": 3.23}, "standard_deviation_over_cells": {"r²SCAN": 0.06}}}, "ageing_in_r²SCAN": {"trials": 3585, "of_which_lowered_the_cell": 17, "lower_forms_taken": 13, "each_cell's_fall_in_energy_eV": [0.29, 0.09, 0.0, 0.0, 0.78, 0.18, 0.04, 0.3], "like_trials_afterwards_at_random_sites": 192, "falls_of_over_0.04_eV_in_those": []}, "note_on_the_runs": "A run of the ageing, or of its test, holds dozens to hundreds of relaxations, of which only the longest gives the steps and atoms below. A figure in a warning there is one run's.", "run_times": ["anneals by molecular dynamics, and relaxations with a learned potential, and not DFT, 7 runs (174 atoms): 115 to 1,141 s each on one shared H100.", "r²SCAN relaxation of the atoms and the volume, in our DFT code, 10 runs (174 atoms): 29 to 49 s each on 16 vCPUs (AMD EPYC).", "r²SCAN relaxations that age the cell, in our DFT code, 15 runs (173 to 175 atoms): 96 to 1,217 s each on one H200.", "permittivities by perturbation theory, in r²SCAN and then DD-PBE0, in our DFT code, 8 runs (174 atoms): 162 to 188 s each on one H200.", "single points in r²SCAN, TASK, HSE06, HISS, DD-PBE0, DD-RSH-CAM, with the search for lower states, in our DFT code, 8 runs (174 atoms): 186 to 207 s each on one H200.", "G₀W₀ on r²SCAN, in our DFT code, 8 runs (174 atoms): 35 to 52 s each on one H200.", "effective masses by perturbation theory, in r²SCAN, TASK and HSE06, in our DFT code, 8 runs (174 atoms): 21 to 32 s each on one H200.", "r²SCAN relaxations that test the cell's ageing, in our DFT code, 8 runs (173 atoms): 86 to 107 s each on one H200.", "r²SCAN relaxation of the atoms and the volume, in our DFT code, 5 runs (174 atoms): 8 to 15 s each on one H200."]}